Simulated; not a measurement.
{"formula": "Cs2TlAl3F12", "space_group": "R-3m", "property": "band gap", "method": {"name": "HSE06, without phonons or spin–orbit coupling, but for the values that name the coupling", "program": "dft", "known_error": "In our tests on ten halides of Tl or Pb, HSE06 without spin–orbit coupling missed the measured gap by 0.3 eV on average, either way."}, "notes": ["HSE06's band edges were sought on its k-mesh, at points where the ground state's bands lie at or near their edges, and where its own levels pointed to a narrower gap. So a place that symmetry doesn't fix is usually taken from those bands, and is only rough.", "The change that spin–orbit coupling makes to the gap is from HSE06 made self-consistent with it.", "In our tests on five halides of Tl or Pb, HSE06's gap with the coupling was 0.4 to 1.0 eV narrower than the measured one.", "Coordinates of k are in the reciprocal axes of the conventional cell."], "values": {"band_gap_eV": 6.95, "gap_type": "indirect", "valence_top_at": "near k = (0.2, 0.4, 1)", "conduction_bottom_at": "zone-boundary point k = (0.5, 0, 0.5)", "least_direct_gap_eV": 6.99, "least_direct_gap_at": "zone-boundary point k = (0.5, 0, 0.5)", "band_gap_with_spin_orbit_eV": 6.43, "least_direct_gap_with_spin_orbit_eV": 6.49}, "structure": {"cell": {"a": 7.063, "c": 19.203}, "sites": [["Cs", "6c", 0, 0, 0.3826], ["Tl", "3a", 0, 0, 0], ["Al", "9d", 0.5, 0, 0.5], ["F", "18h", 0.1247, 0.8753, 0.1568], ["F", "18h", 0.1471, 0.8529, 0.7428]], "relaxed_in": "r²SCAN", "starting_structure": "a calculated one from the Alexandria database"}, "ground_state": {"method": "r²SCAN", "program": "dft", "energy_above_hull_meV_per_atom": 0, "band_gap_eV": 6.22, "band_gap_with_spin_orbit_eV": 5.61, "magnetic_order": "none"}, "run_times": {"this_property": ["HSE06 single point with band energies, 2 runs (18 atoms, bands at 4 k-points): 8 s (25 k-points) and 19 s (16 k-points) on 16 vCPUs.", "HSE06+SOC single point with band energies (18 atoms, 16 k-points, bands at 4 k-points): 51 s on 16 vCPUs (AMD EPYC).", "Together these used 21 vCPU-minutes."]}}